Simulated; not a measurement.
{"formula": "Mg3IrAg", "space_group": "Cmcm", "property": "electric field gradients and quadrupole couplings", "method": {"name": "r²SCAN", "program": "dft", "known_error": "These runs use's own PAW data, which differ from the ground state's."}, "notes": ["The gradients are for atoms at rest. Vzz is the tensor's principal value of largest size. A coupling is the size of eQVzz/h, for the isotope's tabulated quadrupole moment Q (Stone, IAEA, INDC(NDS)-0833, 2021). A site's number counts its element's sites in the structure's order.", "Spin–orbit coupling is left out, which can move the gradients at and beside Ir. In our tests it moved some heavy elements' by next to nothing, and Bi's in Bi₂Se₃ by over half."], "caution": "Some of these results are doubtful; see the notes after them.", "structure": {"cell": {"a": 4.607, "b": 16.117, "c": 4.604}, "sites": [["Mg", "4c", 0, 0.0598, 0.25], ["Mg", "4c", 0, 0.2486, 0.25], ["Mg", "4c", 0, 0.4341, 0.25], ["Ir", "4c", 0, 0.8511, 0.25], ["Ag", "4c", 0, 0.6568, 0.25]], "relaxed_in": "r²SCAN", "starting_structure": "a calculated one from the Alexandria database"}, "values": {"sites": {"Mg1": {"Vzz_1e21_V_per_m2": -1.22, "asymmetry": 0.69, "isotope": "25Mg", "quadrupole_coupling_size_MHz": 5.85, "highest_NQR_line_MHz": 1.63}, "Mg2": {"Vzz_1e21_V_per_m2": 0.2, "asymmetry": 0.35, "isotope": "25Mg", "quadrupole_coupling_size_MHz": 0.955, "highest_NQR_line_MHz": 0.28}, "Mg3": {"Vzz_1e21_V_per_m2": -1.73, "asymmetry": 0.18, "isotope": "25Mg", "quadrupole_coupling_size_MHz": 8.34, "highest_NQR_line_MHz": 2.49}, "Ir": {"Vzz_1e21_V_per_m2": -8.33, "asymmetry": 0.15, "Vzz_axis": "along b", "isotope": "191Ir", "quadrupole_coupling_size_MHz": 164, "highest_NQR_line_MHz": 82.5}, "Ag": {"Vzz_1e21_V_per_m2": -0.36, "asymmetry": 0.67}}}, "ground_state": {"method": "r²SCAN", "program": "dft", "energy_above_hull_meV_per_atom": 47, "magnetic_order": "none"}, "notes_on_the_results": {"notes": ["By Löwdin's projections in the DFT code, Ir's d orbitals hold 8.77 electrons, and dxy + dx²−y² − (dxz + dyz)/2 − dz² is −0.04, with z along the axis of Vzz. These counts move charge from anions to cations, so they compare only between sites with like neighbours, and to about 0.03 electron. A positive imbalance makes Vzz more positive, but uneven p orbitals, which aren't counted, often outweigh it.", "The gradient at Ir is less sure than the known error says.", "At Mg1, Mg2, Mg3 and Ag, a coarser mesh of k-points may change the gradient by up to a quarter, or by 0.04 × 10²¹ V/m² where it is small."]}, "run_times": {"this_property": ["r²SCAN single point with electric field gradients (10 atoms, 2,250 k-points): 3.3 min on 4 vCPUs (Intel Xeon).", "r²SCAN single point with electric field gradients on a coarser k-mesh as a check (10 atoms, 1,050 k-points): 88 s on 4 vCPUs (Intel Xeon).", "r²SCAN single point (10 atoms, 540 k-points): 38 s on 4 vCPUs (AMD EPYC).", "Together these used 22 vCPU-minutes."]}}